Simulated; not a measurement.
{"formula": "IrPd3Al4", "space_group": "R3", "property": "relaxed structure and formation energy", "method": {"name": "r²SCAN", "program": "dft", "known_error": "On alloys and other crystals with few anions or none in our tests, it missed measured formation enthalpies by 0.05 eV per atom and volumes by 1.5% on average. Its competing phases and elements may have used any of our builds. Put on one zero, their energies agreed within 0.13 meV per atom in nine of ten, but about one magnetic run in fifty ended in another state."}, "notes": ["A learned potential took the relaxation's first steps, and DFT finished it. No distortion of lower symmetry was looked for, except any that an order of spins or orbitals brings, so the crystal may be unstable against one.", "The values with spin–orbit coupling rest on a further run, with no atom moved. All the others leave it out.", "The hull is built from a list of measured and predicted phases of these elements, in the same method. Most of those were relaxed by a learned potential and then loosely by DFT, which in a few left the potential's cell as it was.", "In our tests the cohesive energies of 22 transition metals missed by 0.4 eV per atom on average, and a compound carries its elements' errors in proportion.", "The states at the Fermi level are averaged over about 0.1 eV.", "A label such as Al1 counts that element's sites, in the structure's order.", "The formation energy is relative to fcc Ir, fcc Pd (ferromagnetic in r²SCAN, unlike the real metal; the moments lower that metal by about 10 meV per Pd atom) and fcc Al.", "Our list of phases has no other structure of this formula, so none was compared."], "structure": {"cell": {"a": 6.913, "c": 8.293}, "sites": [["Ir", "3a", 0, 0, 0], ["Pd", "9b", 0.031, 0.7704, 0.471], ["Al", "3a", 0, 0, 0.6999], ["Al", "9b", 0.1062, 0.3939, 0.8993]], "relaxed_in": "r²SCAN", "before_relaxation": {"source": "a calculated one from the Open Quantum Materials Database", "space_group": "R3", "cell": {"a": 6.956, "c": 8.359}, "sites": [["Ir", "3a", 0, 0, 0], ["Pd", "9b", 0.0312, 0.7704, 0.4702], ["Al", "3a", 0, 0, 0.6989], ["Al", "9b", 0.1061, 0.3936, 0.8985]]}}, "values": {"formation_energy_eV_per_atom": -0.914, "energy_above_hull_meV_per_atom": 40, "cohesive_energy_eV_per_atom": 5.14, "band_gap_eV": 0.0, "states_at_fermi_level_per_eV_per_atom": 0.39, "unenhanced_sommerfeld_coefficient_mJ_per_K2_per_mol_of_atoms": 0.93, "density_g_per_cm3": 8.99, "volume_Å3_per_atom": 14.3, "magnetic_order": "none", "formation_energy_with_spin_orbit_eV_per_atom": -0.906, "band_gap_with_spin_orbit_eV": 0.0, "states_at_fermi_level_with_spin_orbit_per_eV_per_atom": 0.39, "dimensions_of_bonding": 3, "is_polar": true, "nearest_neighbours_Å": {"Ir–Al": 2.49, "Pd–Al": 2.55}, "neighbours": {"Ir": "7 Al (1 at 2.49, 3 at 2.58 and 3 at 2.60 Å) and 6 Pd (3 at 3.00 and 3 at 3.03 Å)", "Pd": "7 Al at 2.55 to 2.67 Å, 4 Pd (2 at 2.95 and 2 at 2.98 Å) and 2 Ir at 3.00 and 3.03 Å", "Al1": "1 Ir at 2.49 Å, 6 Pd (3 at 2.55 and 3 at 2.67 Å) and 6 Al (3 at 2.95 and 3 at 3.06 Å)", "Al2": "5 Pd at 2.57 to 2.67 Å, 2 Ir at 2.58 and 2.60 Å and 6 Al at 2.95 to 3.06 Å"}, "lowest_mixture_of_other_formulas": [{"formula": "PdAl", "space_group": "P2_13", "share_of_atoms": 0.75, "formation_energy_eV_per_atom": -0.926, "structure_is_from": "the Materials Project"}, {"formula": "IrAl", "space_group": "Pm-3m", "share_of_atoms": 0.25, "formation_energy_eV_per_atom": -1.037, "structure_is_from": "the Materials Project"}], "energy_above_that_mixture_meV_per_atom": 40}, "notes_on_the_results": {"notes": ["No lower state came from starting with parallel or opposed spins."]}, "run_times": {"relaxation_and_ground_state": ["The learned potential PET-MAD, first guess at the structure, which DFT may not use (8 atoms): 11 s on 4 vCPUs (AMD EPYC).", "r²SCAN single point, 8 runs (8 atoms): from 13 s (81 k-points, spin-polarised) to 36 s (864 k-points) on 4 vCPUs (Intel Xeon), summing to 3.0 min.", "r²SCAN single point, 3 runs (16 atoms, spin-polarised, light settings): from 8 s (5×5×5 k-mesh) to 25 s (216 k-points) on 16 vCPUs (AMD EPYC), summing to 57 s.", "r²SCAN relaxation (8 atoms, 432 k-points, 5 steps): 8 s on 16 vCPUs (AMD EPYC).", "r²SCAN single point with band energies (8 atoms, 432 k-points, bands at 342 k-points): 17 s on 16 vCPUs (Intel Xeon).", "r²SCAN single point with density of states (8 atoms, 6×6×6 k-mesh, 12×12×12 k-mesh for the density of states): 7 s on 16 vCPUs (AMD EPYC).", "r²SCAN+SOC single point with density of states (8 atoms, 6×6×6 k-mesh, 12×12×12 k-mesh for the density of states): 19 s on 16 vCPUs (AMD EPYC).", "Together these used 41 vCPU-minutes."]}}